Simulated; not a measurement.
{"formula": "BaAgScSe2S", "space_group": "Cmcm", "property": "Seebeck coefficient against doping and temperature", "of": {"carriers": "holes"}, "method": {"name": "Boltzmann equation at a constant relaxation time, on r²SCAN's bands with spin–orbit coupling", "program": "The DFT code and BoltzTraP2 26.3.1", "known_error": "In our only tests with gaps over 1 eV in r²SCAN, on three oxides and TiCoSb, whose gaps reach 2.2 eV, it fell short of all 14 measured coefficients, typically by a third. Our checks add no k-points between the lines that a note describes, so a value can occasionally be off by several times what they show, above all where many bands cross near an edge, as in a supercell."}, "notes": ["Each mass is that of one parabolic band with as many holes and the same conductivity or Seebeck coefficient.", "The values without an axis are for grains of all orientations side by side.", "While one sign of carrier conducts, the coefficient depends on how the relaxation time changes with energy, and not on its length. The second set of values has scattering in proportion to the density of states, which in doped crystals missed measurements by more, nearly always falling short, and sometimes had the wrong sign.", "Doping only moves the Fermi level in the static crystal's bands, which is crude at 10²¹ per cm³. Phonon drag and polarons are left out, and whether the crystal can be so doped or so heated isn't calculated.", "The remaining notes are on the crystal's structure and ground state.", "r²SCAN puts Cu's and Ag's filled d levels too high, so such a compound's gap is typically 0.6 to 1.1 eV too narrow, and can close."], "caution": "Some of these results are doubtful; see the notes after them.", "values": {"net_doping_per_cm3": [1e+18, 1e+19, 1e+20, 1e+21], "seebeck_coefficient_microvolt_per_K": {"300 K": [434, 243, 99, 43], "600 K": [554, 359, 187, 83], "900 K": [633, 439, 254, 117]}, "seebeck_coefficient_with_scattering_by_density_of_states_microvolt_per_K": {"300 K": [370, 181, 40, 4], "600 K": [468, 273, 99, 16], "900 K": [533, 338, 153, 33]}, "seebeck_coefficient_by_axis_microvolt_per_K": {"a": {"300 K": [427, 235, 87, 44], "600 K": [538, 343, 171, 83], "900 K": [617, 424, 241, 115]}, "b": {"300 K": [441, 251, 108, 41], "600 K": [564, 369, 194, 84], "900 K": [641, 446, 260, 119]}, "c": {"300 K": [449, 259, 119, 42], "600 K": [582, 386, 211, 83], "900 K": [657, 461, 273, 119]}}, "conductivity_over_relaxation_time_1e18_per_ohm_m_s": {"300 K": [0.046, 0.44, 3.6, 23], "600 K": [0.036, 0.35, 3.2, 22], "900 K": [0.03, 0.29, 2.8, 21]}, "conductivity_over_relaxation_time_by_axis_1e18_per_ohm_m_s": {"a": {"300 K": [0.084, 0.8, 6.0, 31], "600 K": [0.06, 0.59, 5.0, 30], "900 K": [0.046, 0.45, 4.1, 29]}, "b": {"300 K": [0.025, 0.25, 2.2, 15], "600 K": [0.022, 0.21, 2.0, 15], "900 K": [0.019, 0.18, 1.8, 14]}, "c": {"300 K": [0.028, 0.27, 2.6, 23], "600 K": [0.026, 0.26, 2.6, 22], "900 K": [0.024, 0.24, 2.4, 20]}}, "undoped_seebeck_coefficient_microvolt_per_K": {"600 K": 92, "900 K": 38}, "undoped_seebeck_coefficient_with_scattering_by_density_of_states_microvolt_per_K": {"600 K": 361, "900 K": 192}, "undoped_seebeck_coefficient_by_axis_microvolt_per_K": {"a": {"600 K": -46, "900 K": -132}, "b": {"600 K": 177, "900 K": 198}, "c": {"600 K": 432, "900 K": 403}}, "undoped_conductivity_over_relaxation_time_1e18_per_ohm_m_s": {"600 K": 2.1e-05, "900 K": 0.0023}, "undoped_conductivity_over_relaxation_time_by_axis_1e18_per_ohm_m_s": {"a": {"600 K": 3.8e-05, "900 K": 0.0042}, "b": {"600 K": 1.2e-05, "900 K": 0.0013}, "c": {"600 K": 1.2e-05, "900 K": 0.0014}}, "undoped_carriers_of_each_sign_per_cm3": {"600 K": 320000000000000.0, "900 K": 4.1e+16}, "fermi_level_below_the_valence_band_top_eV": {"300 K": [-0.07, 0.0, 0.1, 0.31], "600 K": [-0.2, -0.08, 0.07, 0.3], "900 K": [-0.36, -0.18, 0.01, 0.27]}, "conductivity_mass_in_electron_masses": {"300 K": [0.62, 0.64, 0.79, 1.2], "600 K": [0.78, 0.8, 0.89, 1.3], "900 K": [0.96, 0.96, 1.0, 1.4]}, "seebeck_mass_in_electron_masses": {"300 K": [0.63, 0.64, 0.77, 1.4], "600 K": [0.8, 0.81, 0.92, 1.5], "900 K": [1.0, 1.0, 1.1, 1.5]}, "highest_power_factor_over_relaxation_time_1e10_W_per_m_K2_s": {"300 K": null, "600 K": 15, "900 K": 29}, "doping_at_that_power_factor_per_cm3": {"300 K": null, "600 K": 1e+21, "900 K": 1e+21}, "seebeck_coefficient_at_that_power_factor_microvolt_per_K": {"300 K": null, "600 K": 83, "900 K": 117}, "with_a_coefficient_of_at_least_100_microvolt_per_K": {"highest_power_factor_over_relaxation_time_1e10_W_per_m_K2_s": {"300 K": 3.5, "600 K": 15}, "doping_at_that_power_factor_per_cm3": {"300 K": 1e+20, "600 K": 6e+20}, "seebeck_coefficient_at_that_power_factor_microvolt_per_K": {"300 K": 100, "600 K": 100}}, "gap_of_these_bands_eV": 1.26}, "structure": {"cell": {"a": 4.128, "b": 13.906, "c": 10.249}, "sites": [["Ag", "4c", 0, 0.47, 0.25], ["Ba", "4c", 0, 0.7429, 0.25], ["Sc", "4a", 0, 0, 0], ["Se", "8f", 0, 0.3674, 0.0411], ["S", "4c", 0, 0.0711, 0.25]], "relaxed_in": "r²SCAN", "starting_structure": "a calculated one from the Open Quantum Materials Database"}, "ground_state": {"method": "r²SCAN", "program": "dft", "energy_above_hull_meV_per_atom": 35, "magnetic_order": "none"}, "notes_on_the_results": {"notes": ["The bands have a gap of 1.26 eV, against a gap of 1.29 eV without spin–orbit coupling.", "Within 0.3 eV of their top, the valence bands have maxima at Γ (one valley) and at Γ (one valley, 0.14 eV lower).", "The sums count the calculated bands' states within 1.2 eV of the band edges, with BoltzTraP2's limit on the Fermi function's argument (fd._FD_XMAX) set to 60. For the second set, our script finds the mean squared velocity at each energy in bins of 0.005 meV, on up to eight randomly shifted k-meshes.", "BoltzTraP2 interpolated the bands from 373 k-points that symmetry leaves distinct, and misses further points near the edges by about 1 meV. The crystal's lattice planes lie up to 10.2 Å apart, so each k-point near a band edge was put on a line of 12 across the zone, at right angles to those planes. As a check, the sums were repeated with lines of half as many, and with a Fourier series that is smoother from one line to the next, each time with other random shifts. That changes the given tables of Seebeck coefficients and conductivities by 5% or less, with a coefficient's size taken as at least 86 μV/K and at most 500. Any that it changes by over 5%, or doesn't give, is null, as is an axis's coefficient wherever its conductivity is. So is any mass or power factor that rests on one, or itself changes by over 10%, or whose best doping isn't settled.", "The undoped values hang on the gap, and the coefficient above all on the assumption that electrons and holes have the same relaxation time. At 600 and 900 K they hold only for a perfect crystal, since a real one's defects can outnumber so few carriers. At 300 K so few carriers cross the gap that they aren't given.", "The highest power factor is sought among the dopings of 10¹⁷ to 10²¹ per cm³ that give the coefficient the carriers' own sign, and leave the Fermi level within 0.5 eV of the gap. At 600 and 900 K it is still rising at one of those limits. At 600 K its coefficient is under 100 μV/K in size, so the carriers' own conduction of heat would leave a poor thermoelectric."]}, "run_times": {"this_property": ["r²SCAN+SOC single point with band energies, 3 runs (12 atoms, 48 k-points): from 16 s (bands at 34 k-points) to 39 s (bands at 81 k-points) on 16 vCPUs, summing to 83 s.", "r²SCAN+SOC single point with band energies (12 atoms, 48 k-points, bands at 217 k-points): 2.0 min on 16 vCPUs (Intel Xeon).", "BoltzTraP2, band interpolation and Boltzmann transport, 3 runs (12 atoms, 13 bands): from 10 s (275 irreducible k-points) to 11 s (373 irreducible k-points) on 4 vCPUs (Intel Xeon), summing to 31 s.", "BoltzTraP2, band interpolation and search for valleys (12 atoms, 13 bands, 162 irreducible k-points): 2 s on 4 vCPUs (AMD EPYC).", "Together these used 57 vCPU-minutes."]}}